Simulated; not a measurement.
{"formula": "CeThN2Te", "space_group": "I4mm", "property": "relaxed structure and formation energy", "method": {"name": "r²SCAN", "program": "our DFT code", "known_error": "On compounds other than oxides and halides in our tests, it missed measured formation enthalpies by 0.06 eV per atom and volumes by 1.6% on average. Its competing phases and elements may have used any of our builds. Put on one zero, their energies agreed within 0.13 meV per atom in nine of ten, but about one magnetic run in fifty ended in another state."}, "notes": ["A learned potential took the relaxation's first steps, and DFT finished it. No distortion of lower symmetry was looked for, except any that an order of spins or orbitals brings, so the crystal may be unstable against one.", "The values with spin–orbit coupling rest on a further run, with no atom moved. All the others leave it out. In our tests on ThN and ThTe, the coupling raised the formation energy by 0.01 eV per atom in our DFT code, but by 0.06 and 0.03 in VASP.", "The hull is built from a list of measured and predicted phases of these elements, in the same method. Most of those were relaxed by a learned potential and then loosely by DFT, which in a few left the potential's cell as it was.", "In our tests the cohesive energies of Th to Cm missed by up to 1 eV per atom.", "Our list of phases has no other structure of this formula, so none was compared.", "Thorium has no stable isotope, so this crystal is radioactive.", "With spin–orbit coupling a gap in r²SCAN is usually too narrow, so it needn't be nearer the real one than the gap without."], "caution": "Some of these results are doubtful; see the notes after them.", "structure": {"cell": {"a": 4.054, "c": 12.987}, "sites": [["Ce", "2a", 0, 0, 0], ["Th", "2a", 0, 0, 0.3276], ["N", "4b", 0, 0.5, 0.4174], ["Te", "2a", 0, 0, 0.6645]], "relaxed_in": "r²SCAN", "before_relaxation": {"source": "a calculated one from the Alexandria database", "space_group": "I4mm", "cell": {"a": 4.061, "c": 12.985}, "sites": [["Ce", "2a", 0, 0, 0], ["Th", "2a", 0, 0, 0.3269], ["N", "4b", 0, 0.5, 0.4167], ["Te", "2a", 0, 0, 0.664]]}}, "values": {"formation_energy_eV_per_atom": -1.933, "energy_above_hull_meV_per_atom": 5, "cohesive_energy_eV_per_atom": 6.29, "band_gap_eV": 0.89, "gap_is_direct": false, "least_direct_gap_eV": 0.94, "density_g_per_cm3": 8.21, "volume_Å3_per_atom": 21.34, "magnetic_order": "none", "formation_energy_with_spin_orbit_eV_per_atom": -1.934, "band_gap_with_spin_orbit_eV": 0.56, "least_direct_gap_with_spin_orbit_eV": 0.68, "dimensions_of_bonding": 3, "is_polar": true, "nearest_neighbours_Å": {"Ce–N": 2.29, "Th–N": 2.34, "Th–Te": 3.56}, "neighbours": {"Ce": "4 N at 2.29 Å and 4 Te at 3.58 Å [CeN₄Te₄ square antiprism]", "Th": "4 N at 2.34 Å and 4 Te at 3.56 Å [ThN₄Te₄ square antiprism]", "N": "2 Ce at 2.29 Å and 2 Th at 2.34 Å", "Te": "4 Th at 3.56 Å and 4 Ce at 3.58 Å"}, "shortest_distances_of_other_pairs_Å": {"Ce–Th": 3.64}, "lowest_mixture_of_other_formulas": [{"formula": "Ce2N2Te", "space_group": "I4/mmm", "share_of_atoms": 0.5, "formation_energy_eV_per_atom": -1.794, "structure_is_by_analogy": true}, {"formula": "Th2N2Te", "space_group": "I4/mmm", "share_of_atoms": 0.5, "formation_energy_eV_per_atom": -2.082, "structure_is_from": "the Materials Project"}], "energy_above_that_mixture_meV_per_atom": 5}, "notes_on_the_results": {"notes": ["Through its 4 N and 4 Te, Ce shares faces with 4 Ce and 1 Th, edges with 8 Th, and corners with 4 Ce and 4 Th. Through its 4 N and 4 Te, Th shares faces with 1 Ce and 4 Th, edges with 8 Ce, and corners with 4 Ce and 4 Th.", "The formation energy is relative to fcc Ce, fcc Th, N₂ molecules and trigonal Te.", "No moments survive from a start with parallel spins.", "The band gap is indirect, from Γ to a point near k = (0.2, 0.2, 0). The least direct gap lies at a point near k = (0.13, 0, 0). Here k is in the reciprocal axes of the conventional cell.", "Without spin–orbit coupling, a narrow gap in r²SCAN of a compound of Sb, Te, Hg or Tl can be too wide as well as too narrow."]}, "run_times": {"relaxation_and_ground_state": ["The learned potential PET-MAD, first guess at the structure, which DFT may not use (5 atoms): 9 s on 4 vCPUs (Intel Xeon).", "Our DFT code, r²SCAN single point, 4 runs (5 atoms): from 7 s (100 k-points) to 12 s (512 k-points) on 4 vCPUs (AMD EPYC), summing to 37 s.", "Our DFT code, r²SCAN relaxation (5 atoms, 200 k-points, 6 steps): 15 s on 4 vCPUs (AMD EPYC).", "Our DFT code, r²SCAN single point with band energies, 2 runs (5 atoms, 243 k-points): 11 s (bands at 24 k-points) and 19 s (bands at 127 k-points) on 4 vCPUs (AMD EPYC).", "Our DFT code, r²SCAN+SOC single point with band energies (5 atoms, 100 k-points, bands at 11 k-points): 13 s on 4 vCPUs (AMD EPYC).", "Our DFT code, r²SCAN+SOC single point with band energies (5 atoms, 100 k-points, with a search for the band edges over many further k-points): 8 s on 16 vCPUs (AMD EPYC).", "Together these used 9.1 vCPU-minutes."]}}